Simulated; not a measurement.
{"formula": "SbPO4", "space_group": "P2_1/m", "property": "Raman spectrum", "method": {"name": "harmonic modes at Γ, from force constants by displacements in r²SCAN+rVV10, and Born charges and Raman tensors by perturbation theory in r²SCAN, with Placzek's formula for a powder's areas at 532 nm and 300 K, off resonance", "program": "The DFT code, with our own scripts for the modes, their symmetries and their areas", "known_error": "In our tests on 40 insulators, half of 110 measured Raman lines were met within 1.4%, and nine in ten within 7%; the line of largest area was the one that is measured strongest in 8 of 10 crystals (whose spectra we took from memory), and no efficiency was set against a measured one."}, "notes": ["Strongest means of largest area. Widths aren't calculated, and a narrow line may stand taller.", "Only a few kinds of bond are examined in naming a mode's motion, so it may also stretch others.", "Wavevectors q are in the reciprocal axes of the conventional cell.", "The values leave out spin–orbit coupling.", "The remaining notes are on the crystal's structure and ground state.", "The gap in r²SCAN+rVV10 is typically 20 to 30% too narrow, by our tests."], "caution": "Some of these results are doubtful; see the notes after them.", "values": {"lines_allowed_by_symmetry": 18, "strongest_line_cm-1": 356, "strongest_line_percent_of_area": 45, "strongest_line_efficiency_1e-9_per_cm_per_sr": 420, "total_efficiency_1e-9_per_cm_per_sr": 940, "lines": [{"frequency_cm-1": 60, "symmetry": "Bg", "area_percent_of_strongest": 32, "kinetic_energy_and_motion": "O 56%, Sb 44%"}, {"frequency_cm-1": 97, "symmetry": "Ag", "area_percent_of_strongest": 2, "kinetic_energy_and_motion": "Sb 68%, O 20%"}, {"frequency_cm-1": 110, "symmetry": "Bg", "area_percent_of_strongest": 2, "kinetic_energy_and_motion": "O 93%; turns PO₄ groups"}, {"frequency_cm-1": 120, "symmetry": "Ag", "area_percent_of_strongest": 14, "kinetic_energy_and_motion": "Sb 84%"}, {"frequency_cm-1": 149, "symmetry": "Ag", "area_percent_of_strongest": 2, "kinetic_energy_and_motion": "O 81%, P 17%; shifts PO₄ groups"}, {"frequency_cm-1": 153, "symmetry": "Bg", "area_percent_of_strongest": "<1", "kinetic_energy_and_motion": "O 48%, Sb 39%"}, {"frequency_cm-1": 215, "symmetry": "Ag", "area_percent_of_strongest": 23, "kinetic_energy_and_motion": "O 60%, Sb 22%, P 19%; shifts PO₄ groups"}, {"frequency_cm-1": 244, "symmetry": "Bg", "area_percent_of_strongest": 1, "kinetic_energy_and_motion": "O 73%, P 19%; shifts PO₄ groups"}, {"frequency_cm-1": 356, "symmetry": "Ag", "area_percent_of_strongest": 100, "kinetic_energy_and_motion": "O 72%, Sb 19%"}, {"frequency_cm-1": 373, "symmetry": "Bg", "area_percent_of_strongest": "<1", "kinetic_energy_and_motion": "O 99%; bends PO₄ groups"}, {"frequency_cm-1": 475, "symmetry": "Ag", "area_percent_of_strongest": 4, "kinetic_energy_and_motion": "O 90%; bends PO₄ groups"}, {"frequency_cm-1": 540, "symmetry": "Bg", "area_percent_of_strongest": "<1", "kinetic_energy_and_motion": "O 76%, P 22%; bends PO₄ groups"}, {"frequency_cm-1": 576, "symmetry": "Ag", "area_percent_of_strongest": 4, "kinetic_energy_and_motion": "O 72%, P 26%; bends PO₄ groups"}, {"frequency_cm-1": 615, "symmetry": "Ag", "area_percent_of_strongest": 7, "kinetic_energy_and_motion": "O 68%, P 31%; bends PO₄ groups"}, {"frequency_cm-1": 944, "symmetry": "Ag", "area_percent_of_strongest": 1, "kinetic_energy_and_motion": "O 65%, P 35%; stretches P–O antisymmetrically"}, {"frequency_cm-1": 971, "symmetry": "Ag", "area_percent_of_strongest": 3, "kinetic_energy_and_motion": "O 87%; stretches P–O"}, {"frequency_cm-1": 1040, "symmetry": "Bg", "area_percent_of_strongest": "<1", "kinetic_energy_and_motion": "O 54%, P 46%; stretches P–O antisymmetrically"}, {"frequency_cm-1": 1060, "symmetry": "Ag", "area_percent_of_strongest": 26, "kinetic_energy_and_motion": "O 73%, P 27%; stretches P–O antisymmetrically"}], "optical_modes_by_where_symmetry_allows_them": {"Raman": "11Ag + 7Bg", "infrared": "6Au + 9Bu"}, "mean_electronic_permittivity": 3.5}, "structure": {"cell": {"a": 4.728, "b": 6.761, "c": 5.069, "beta": 94.91}, "sites": [["Sb", "2e", 0.2044, 0.25, 0.1733], ["P", "2e", 0.7227, 0.25, 0.6083], ["O", "2e", 0.3948, 0.25, 0.5523], ["O", "2e", 0.8277, 0.25, 0.3251], ["O", "4f", 0.1758, 0.5698, 0.2301]], "relaxed_in": "r²SCAN+rVV10", "starting_structure": "a calculated one from the Materials Project"}, "ground_state": {"method": "r²SCAN+rVV10", "program": "dft", "energy_above_hull_meV_per_atom": 0, "magnetic_order": "none"}, "notes_on_the_results": {"notes": ["In the vibration at 356 cm⁻¹, with the largest move of an atom taken as 0.1 Å, the first-order changes of length include +0.02 to +0.09 Å for Sb–O (2.00 to 2.19 Å long, and changing most at 2.00).", "For the three strongest lines, the sites with at least 15% of the kinetic energy are: O1 (37%), O2 (21%) and Sb (19%) in the Ag line at 356 cm⁻¹; Sb (44%), O3 (29%) and O1 (27%) in the Bg line at 60 cm⁻¹; O3 (72%) and P (27%) in the Ag line at 1060 cm⁻¹. An element's sites are numbered in the structure's order.", "Its harmonic spectrum, by frozen waves, has a mode of 43i cm⁻¹ at q = (1/2, 0, 1/2), so the crystal may distort at 0 K, and all of this is for the undistorted structure."]}, "run_times": {"this_property": ["r²SCAN+rVV10 finite-difference Γ-point phonons with their ground state (12 atoms, 60 k-points): 36 s on 16 vCPUs (AMD EPYC).", "r²SCAN DFPT permittivity and Born charges with their ground state (12 atoms, 60 k-points, further k-points of its own for the field's response): 14 s on 16 vCPUs (AMD EPYC).", "r²SCAN DFPT Raman tensors and χ⁽²⁾ with their ground state (12 atoms, 36 k-points, 180-point k-mesh for the density and further k-points of its own for the field's response): 74 s on 16 vCPUs (AMD EPYC).", "Together these used 33 vCPU-minutes."]}}